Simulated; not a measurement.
{"formula": "Ni6Cu5As", "space_group": "Immm", "property": "Bader charges", "method": {"name": "r²SCAN, with Bader's analysis of the density", "program": "our DFT code", "known_error": "In our tests on over 100 crystals, our DFT code's and VASP's mean charges of an element differed by 0.01 e in the median, and by about 0.3 e at most, in perchlorates, where our DFT code's match a calculation with all the electrons."}, "notes": ["A Bader charge is not an oxidation state: in a salt it's usually smaller, and in an alloy it also counts how the atoms share the space.", "Our own script averages the atoms' charges, and gives any maximum of the density on a bond between two like atoms of a non-metal or metalloid to those atoms.", "Electrons between the atoms, as in an electride, count as an atom's unless the density has a maximum there."], "structure": {"cell": {"a": 3.747, "b": 6.424, "c": 11.066}, "sites": [["Ni", "4g", 0, 0.2714, 0], ["Ni", "8l", 0, 0.238, 0.3369], ["Cu", "2b", 0, 0.5, 0.5], ["Cu", "4i", 0, 0, 0.1589], ["Cu", "4j", 0.5, 0, 0.3152], ["As", "2c", 0.5, 0.5, 0]], "relaxed_in": "r²SCAN", "starting_structure": "a calculated one from the Alexandria database"}, "values": {"mean_charges_e": {"Ni": -0.01, "Cu": 0.05, "As": -0.15}, "mean_basin_volumes_Å3": {"Ni": 10.9, "Cu": 10.9, "As": 13.5}}, "ground_state": {"method": "r²SCAN", "program": "our DFT code", "energy_above_hull_meV_per_atom": 43, "magnetic_order": "none"}, "run_times": {"this_property": ["Our DFT code, r²SCAN single point with Bader charges (12 atoms, 800 k-points): 27 s on 16 vCPUs (AMD EPYC)."]}}